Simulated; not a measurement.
{"step": "Ti(N(CH3)2)3(Cp)* → Ti(N(CH3)2)3* + (Cp)*", "abbreviations": {"Cp": "cyclopentadienyl, C5H5"}, "face": "γ-TiAl(110)", "about": "Part of a network of reactions for the thermal atomic layer deposition of TiAl on itself. The slab was cut from the crystal at rev-vdW-DF2's lattice (a = 2.808, c = 4.064 Å), and is 8.4 Å thick, with its lowest 57% of atoms held and Al outermost. Its indices are those of the usual four-atom cell, whose a is √2 times that one. In rev-vdW-DF2 it had the lowest surface energy, by only 1 to 3%, of 8 endings of 5 low-index faces that aren't polar, each in its smallest cell, at chemical potentials midway between those of the film's equilibria with its two neighbouring solids. In rev-vdW-DF2's tests of this slab with Cl, CO and an adatom, a finer k-mesh than the energies' moved an energy of adsorption by up to 0.02 eV (1.3%), a wider cell (where the site was the same) by 0.02 eV (1.4%), and more held layers by 0.09 eV (6.0%), where the percentages are of those energies' mean size. The film is taken to be this form of the crystal, though it may grow in another, or be amorphous. The clean slab has no moment in rev-vdW-DF2, but r²SCAN+rVV10 has a magnetic state that is 5 meV an atom lower, which isn't used.", "method": "Plane-wave PAW DFT in our DFT code. rev-vdW-DF2 made the structures and vibrations, from starts that learned potentials proposed, and r²SCAN+rVV10, optB88-vdW and RPBE are single points on those structures. optB88-vdW is close kin to rev-vdW-DF2, so their agreement shows little, and RPBE has no dispersion, so it binds large fragments too weakly. A star marks what is adsorbed. Each fragment is alone in its cell on a clean face, where a film that grows is crowded and rough. Energies are electronic, with no zero-point energy unless they say so. The slab is Al64Ti48, with its lowest 64 atoms held, in a cell of 1.83 nm² by 30 Å, with a dipole correction. Its k-mesh is 2×2 shifted for structures and 2×2 shifted for energies, which are extrapolated from a Gaussian smearing of 0.2 eV. Each energy had a search for lower electronic states. rev-vdW-DF2's also tested for a magnet, and the other methods have spin only where it found one. Wavenumbers are with the slab held still, so by the reduced mass the stretch of a bond to one of its atoms is too low, by up to about half where that atom is much the lighter. Reactants and products are each at their lowest found, and apart, from runs that aren't among those timed here. For a metal complex that any cycle doses, a whole silane, H2, O2, O3 and N2O, that is only among the forms in which it lands from the gas. Free molecules and solids were relaxed in rev-vdW-DF2 too, in cells and meshes of their own, and each method has one cutoff for them and the slab. Atoms count as bonded within 1.22 times the sum of their covalent radii plus 0.1 Å, and hollows of different stacking aren't told apart.", "search": "The learned potential PET-MAD began 32 scans, and refined the lowest, which it also tried at 24 other places. Another learned potential climbed from 32 copies of the lowest tops. DFT tried 2 of the lowest paths, and a lower one may exist. Moves between sites and conformers are taken to be faster than the step. One calculator jumped between all these structures, which is the likely cause of any warning on its trajectory's energy.", "known_errors": ["Against 15 barriers of small molecules on Ru, Rh, Ir and NiAl, derived from measurements (three are those of functionals that match molecular beams, one of them RPBE), the mean absolute error was 0.41 eV (46% of the mean size) in rev-vdW-DF2, 0.50 (55%) in r²SCAN+rVV10, 0.35 (39%) in optB88-vdW and 0.16 (18%) in RPBE. On average rev-vdW-DF2 put the 7 from the gas 0.56 eV (77%) too low, the 5 splittings on the surface 0.29 eV (31%) too low and the 3 recombinations 0.28 eV (22%) too high. In rev-vdW-DF2, 29 differences between them of over 0.2 eV (0.87 on average) were 58% off, and 86% had the right sign. So rev-vdW-DF2 missed our pass mark (0.2 eV and 25%, with differences under 50% off and 85% right in sign). RPBE met it. Trends between faces are barely tested. No measured case had a halogen, a precursor or a large ligand, or was on Mo or a silicide.", "In all 26 whole reactions that were checked against tabulated enthalpies (of metal halides, carbonyls and RuO₄), all four methods put the way from the gaseous precursor to the film too far uphill, by a mean 1.6 to 1.9 eV a molecule (47% to 57% of the mean size). Their spread doesn't show this error, and how it's shared among the steps is unknown.", "A random 162 steps were searched again on PET-MAD alone, about three times as hard and from another seed. In rev-vdW-DF2 its top was over 0.1 eV lower (about 14% of a typical barrier) in 24, and that much higher in 11. Only 10 of the lower ones were converged saddles that lead to the products, and those were at most 0.5 eV lower.", "As a test of the program alone, VASP made r²SCAN+rVV10 single points on the same structures for 1099 steps of smaller fragments without spin. Its barriers differed from our DFT code's by a mean 0.004 eV (0.6% of their mean size), and by at most 0.03."], "outcome": "On the lowest proposed path DFT found no saddle, and its products relaxed straight back to the reactants. The path may rise further, so the barrier is a lower bound for it. The top is no stationary point: DFT relaxed it with its reacting coordinates held where PET-MAD's path was highest, and with springs on any other bond within the adsorbate that was about to part.", "top_above_the_reactants_eV": {"rev-vdW-DF2": 0.65, "r²SCAN+rVV10": 0.67, "optB88-vdW": 0.64, "RPBE": 0.9, "range": "0.26 eV, 36% of their mean size (0.03 eV without RPBE)"}, "top_above_the_free_molecule_eV": {"rev-vdW-DF2": -0.4, "r²SCAN+rVV10": -0.47, "optB88-vdW": -0.55, "RPBE": 1.44, "range": "1.99 eV, 278% of their mean size (0.15 eV without RPBE)", "signs": "differ, but only by RPBE's"}, "reaction_energy_eV": {"rev-vdW-DF2": -0.98, "r²SCAN+rVV10": -1.02, "optB88-vdW": -0.92, "RPBE": -0.76, "range": "0.26 eV, 28% of their mean size (0.10 eV without RPBE)", "signs": "agree"}, "rates": {"about": "By transition-state theory, at kT/h over the highest in free energy of the top and the two sides, with no tunnelling, diffusion or count of equivalent paths. Where two fragments meet, a constant is per site, and is to be multiplied by both coverages. The adsorbate's atoms vibrate harmonically on a rigid slab, with imaginary modes and those under 50 cm⁻¹ raised to that, which understates the entropy of what is loosely bound.", "°C": [200, 300, 400], "forward": {"rev-vdW-DF2_zero_point_change_to_the_top_eV": -0.05, "rev-vdW-DF2_prefactor_over_the_top_at_300_°C_per_s": "1.6e+12", "log10_rate_constant_per_s": {"rev-vdW-DF2": [5.7, 6.9, 7.7], "r²SCAN+rVV10": [5.4, 6.7, 7.5], "optB88-vdW": [5.9, 7.0, 7.8], "RPBE": [3.0, 4.7, 5.8], "range": [2.9, 2.3, 2.0], "range_without_RPBE": [0.5, 0.3, 0.3]}}, "backward": {"rev-vdW-DF2_zero_point_change_to_the_top_eV": 0.03, "rev-vdW-DF2_prefactor_over_the_top_at_300_°C_per_s": "9.7e+11", "log10_rate_constant_per_s": {"rev-vdW-DF2": [-5.6, -2.5, -0.4], "r²SCAN+rVV10": [-6.3, -3.1, -0.9], "optB88-vdW": [-4.8, -1.9, 0.2], "RPBE": [-6.0, -2.9, -0.7], "range": [1.5, 1.2, 1.1], "range_without_RPBE": [1.5, 1.2, 1.1]}}, "from_the_gas": {"about": "Of an ideal gas that is trapped at every collision, and then either leaves or takes this step, on 15 sites a nm².", "collisions_per_site_and_s_at_10_Pa": [5200.0, 4700.0, 4300.0], "log10_chance_per_collision": {"rev-vdW-DF2": [-4.4, -4.9, -5.3], "r²SCAN+rVV10": [-3.7, -4.3, -4.8], "optB88-vdW": [-2.8, -3.6, -4.2], "RPBE": [-24.0, -21.1, -19.1], "range": [21.2, 17.5, 14.9], "range_without_RPBE": [1.6, 1.3, 1.1]}}}, "in_rev-vdW-DF2": {"apart": {"Ti(N(CH3)2)3(Cp)*": "N to 1 Al", "Ti(N(CH3)2)3*": "Ti to 4 Al and 1 Ti; N to 1 Al (×2)", "(Cp)*": "C to 1 Al (×2)"}, "along_the_path": {"before": {"eV_against_the_top_on_the_structures_mesh": -0.18, "parting_Ti1–C29_Å": 2.4, "bonded": "Ti to 3 Al; N to 1 Al (×3)"}, "top": {"eV_against_the_top_on_the_structures_mesh": 0.0, "parting_Ti1–C29_Å": 2.3, "bonded": "Ti to 2 Al; N to 1 Al (×2)"}}, "at_the_top": {"bonds_to_the_slab_Å": {"Ti1–Al(s)": [3.02, 3.16], "N6–Al(s)": [2.07], "N15–Al(s)": [2.06]}, "own_bonds_Å": {"Ti1–N6": 2.06, "C2–N6": 1.48, "N6–C7": 1.47, "Ti1–N15": 2.14, "C11–N15": 1.48, "N15–C16": 1.47, "Ti1–N24": 1.94, "C20–N24": 1.46, "N24–C25": 1.46, "Ti1–C29": 2.3, "C29–C31": 1.44, "C31–C33": 1.39, "C33–C35": 1.42, "C29–C37": 1.44, "C35–C37": 1.39}, "bader_charge_e": -0.72, "bader_charges_e": {"Ti1": 1.77, "C2": 0.29, "N6": -1.33, "C7": 0.25, "C11": 0.28, "N15": -1.33, "C16": 0.28, "C20": 0.3, "N24": -1.15, "C25": 0.29, "C29": -0.27, "C31": -0.08, "C33": -0.05, "C35": -0.05, "C37": -0.11}, "work_function_eV": {"clean": 4.27, "with_it": 3.84}, "largest_move_of_a_slab_atom_Å": 0.33, "wavenumbers_cm-1": "15i 38 58 60 74 89 98 105 112 134 140 152 164 171 197 201 213 217 225 229 240 263 266 273 281 287 304 311 313 342 354 406 414 481 503 539 589 606 689 716 734 815 816 847 874 879 880 911 986 1003 1012 1015 1020 1041 1043 1053 1056 1064 1079 1087 1089 1102 1110 1113 1120 1186 1196 1214 1239 1323 1357 1368 1370 1376 1395 1397 1401 1403 1408 1413 1414 1421 1422 1426 1429 1433 1439 1443 1450 1451 1467 2831 2854 2872 2886 2897 2905 2936 2938 2952 2952 2958 2972 2975 2997 2999 3020 3030 3048 3099 3104 3119 3137 3161", "structure_Å": "Ti1 0.00 0.00 2.61; C2 -2.79 -1.27 2.83; H3 -2.33 -2.23 2.56; H4 -3.81 -1.27 2.40; H5 -2.86 -1.18 3.93; N6 -2.02 -0.15 2.25; C7 -2.70 1.11 2.57; H8 -2.60 1.38 3.63; H9 -2.31 1.93 1.95; H10 -3.79 1.02 2.35; C11 0.50 -3.04 3.02; H12 0.72 -3.00 4.10; H13 -0.59 -3.15 2.87; H14 0.97 -3.96 2.61; N15 1.02 -1.86 2.31; C16 2.48 -1.81 2.56; H17 2.94 -2.78 2.33; H18 2.70 -1.59 3.62; H19 2.96 -1.06 1.91; C20 0.13 2.99 3.27; H21 0.26 3.05 4.37; H22 0.59 3.89 2.81; H23 -0.94 3.01 3.05; N24 0.77 1.77 2.77; C25 2.21 1.85 3.01; H26 2.66 2.68 2.43; H27 2.72 0.92 2.70; H28 2.41 2.01 4.08; C29 -0.38 -0.56 4.81; H30 -0.76 -1.57 4.63; C31 -1.20 0.46 5.42; H32 -2.29 0.50 5.40; C33 -0.38 1.33 6.12; H34 -0.70 2.21 6.68; C35 0.97 0.87 6.00; H36 1.84 1.34 6.45; C37 0.97 -0.29 5.23; H38 1.84 -0.93 5.07; Al(s) -1.78 -0.44 0.21; Al(s) 0.63 -2.05 0.29"}}, "notes": ["Ti(N(CH3)2)3(Cp)* is taken as it lands from the gas, with no full bond from its Ti to the slab. A form with one may be much lower, and may be the one in which it lands on another face.", "Whatever has over nine atoms other than H is in a wider cell than the rest. Each energy is taken against its own cell's clean slab.", "In RPBE the reactant lies above the free molecule at this structure, so that method's rates here mean little."], "run_times": ["a search for a fragment's poses with the learned potential PET-MAD (150 atoms): 1,693 s on 16 vCPUs (AMD EPYC).", "a search for a step's saddles with the learned potential PET-MAD (150 atoms): 3,775 s on 16 vCPUs (Intel Xeon).", "rev-vdW-DF2 search for a saddle and its ends in our DFT code, with the learned potential PET-MAD choosing the steps, 2 runs (150 atoms): 1,135 to 2,034 s each on 16 vCPUs (AMD EPYC, Intel Xeon).", "rev-vdW-DF2 relaxation of a slab in our DFT code (112 atoms): 58 s on 16 vCPUs (AMD EPYC).", "rev-vdW-DF2 single point on a slab in our DFT code, with a search for lower electronic states, 3 runs (112 to 150 atoms): 33 to 719 s each on 16 vCPUs (AMD EPYC).", "r²SCAN+rVV10 single point on a slab in our DFT code, with a search for lower electronic states, 2 runs (112 to 150 atoms): 129 to 380 s each on 16 vCPUs (AMD EPYC, Intel Xeon).", "optB88-vdW single point on a slab in our DFT code, with a search for lower electronic states, 2 runs (112 to 150 atoms): 51 to 90 s each on 16 vCPUs (AMD EPYC, Intel Xeon).", "RPBE single point on a slab in our DFT code, with a search for lower electronic states, 2 runs (112 to 150 atoms): 65 to 94 s each on 16 vCPUs (Intel Xeon).", "searches for saddles and their ends with a learned potential, and not DFT (150 atoms): 30 s on one shared H100.", "rev-vdW-DF2 force constants of an adsorbate by finite differences in our DFT code, 7 runs (150 atoms): 969 to 2,261 s each on 16 vCPUs (AMD EPYC, Intel Xeon)."]}